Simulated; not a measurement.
{"formula": "Re2C", "space_group": "P6_3/mmc", "property": "the elastic constants, and the bulk, shear and Young's moduli, in a hybrid", "method": {"name": "small strains in a hybrid, starting from the crystal as relaxed in r²SCANh", "program": "dft", "run_in": "r²SCANh", "as_run": ["The DFT code strained the relaxed crystal in r²SCANh. Its stresses are corrected for a coarse k-mesh by runs of r²SCAN. r²SCAN has next to no gap there, so a second coarse mesh checks that correction. With unscreened exchange a metal's shear constants may be further off."], "in_general": "The crystal is strained slightly along each independent direction, in the hybrid that relaxed it and its own magnetic order. Each cell's atoms are relaxed on a coarse k-mesh, and r²SCAN's change of stress on a fine one corrects for that, except in a magnetic or correlated insulator, or where a strain nearly closes r²SCAN's gap. The moduli are Hill's means at 0 K. The DFT code relaxes the crystal and each strained cell's atoms, and gives the stresses. Our own scripts combine them and fit the constants.", "caveats": ["Those differ slightly, which adds to the error of any difference between the runs, and can by itself fail a check."]}, "caution": "Some of these results are doubtful; see the notes after them.", "values": {"bulk_modulus_in_GPa": 441, "shear_modulus_in_GPa": 297, "Young's_modulus_in_GPa": 729}, "structure": {"cell": {"a": 2.84, "c": 9.805}, "sites": [["Re", "4f", "1/3", "2/3", 0.6082], ["C", "2c", "1/3", "2/3", 0.25]], "relaxed_in": "r²SCANh", "starting_structure": "a calculated one from the Materials Project"}, "notes_on_the_results": {"notes": ["The DFT code strained the relaxed crystal in r²SCANh. Its stresses are corrected for a coarse k-mesh by runs of r²SCAN. r²SCAN has next to no gap there, so a second coarse mesh checks that correction. With unscreened exchange a metal's shear constants may be further off.", "Elastic constants in GPa (atoms relaxed under strains of about 2%, x along a and y in the plane of a and b): C₁₁ = 800, C₁₂ = 240, C₁₃ = 217, C₃₃ = 1044, C₄₄ = 281.", "A polycrystal, by Hill's mean: bulk modulus 441 GPa, shear modulus 297 GPa, Young's modulus 729 GPa, Poisson's ratio 0.22.", "With 300 k-points on the coarse mesh in place of 243, the bulk and shear moduli are 441 and 299 GPa, and single strains' stiffnesses move by up to 2%.", "Held at r²SCANh's lattice and not its own, and with its atoms relaxed, r²SCAN gives a bulk modulus of 442 GPa and a shear modulus of 289 GPa."], "on_the_method": {"caveats": ["With 300 k-points on the coarse mesh in place of 243, the bulk and shear moduli are 441 and 299 GPa, and single strains' stiffnesses move by up to 2%."]}}, "run_times": {"this_calculation": ["r²SCAN relaxation in a fixed cell for the elastic constants, 5 runs (6 atoms, 4,032 k-points): from 7 s (3 steps) to 81 s (5 steps) on 16 vCPUs, summing to 2.5 min.", "r²SCANh relaxation in a fixed cell for the elastic constants, 4 runs (6 atoms, 243 k-points): from 41 s (3 steps) to 4.9 min (4 steps) on 16 vCPUs, summing to 8.3 min.", "r²SCAN single point for the elastic constants, 8 runs (6 atoms): from 4 s to 8 s (both of those: 300 k-points) on 4 vCPUs (AMD EPYC), summing to 46 s.", "r²SCAN single point for the elastic constants, 2 runs (6 atoms, 4,032 k-points): 6 to 10 s each on 4 vCPUs (AMD EPYC).", "r²SCAN single point for the elastic constants, 2 runs (6 atoms, 4,032 k-points): 20 to 23 s each on 16 vCPUs (Intel Xeon).", "r²SCANh single point for the elastic constants, 4 runs (6 atoms, 300 k-points): 12 to 55 s each on 16 vCPUs, summing to 2.1 min.", "Together these used 3.7 vCPU-hours."]}}